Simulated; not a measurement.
{"formula": "Zn4Si2O7(OH)2·H2O", "space_group": "Imm2", "property": "Seebeck coefficient against doping and temperature", "of": {"carriers": "electrons"}, "method": {"name": "Boltzmann equation at a constant relaxation time, on r²SCAN's bands with spin–orbit coupling", "program": "The DFT code and BoltzTraP2 26.3.1", "known_error": "In our only tests with gaps over 1 eV in r²SCAN, on three oxides and TiCoSb, whose gaps reach 2.2 eV, it fell short of all 14 measured coefficients, typically by a third."}, "notes": ["BoltzTraP2 interpolated the bands from 137 k-points that symmetry leaves distinct, and misses further points near the edges by about 1 meV.", "Each mass is that of one parabolic band with as many electrons and the same conductivity or Seebeck coefficient.", "The values without an axis are for grains of all orientations side by side.", "While one sign of carrier conducts, the coefficient depends on how the relaxation time changes with energy, and not on its length. The second set of values has scattering in proportion to the density of states, which in doped crystals missed measurements by more, nearly always falling short, and sometimes had the wrong sign.", "The highest power factor is sought among the dopings of 10¹⁷ to 10²¹ per cm³ that give the coefficient the carriers' own sign, and leave the Fermi level within 0.5 eV of the gap.", "Doping only moves the Fermi level in the static crystal's bands, which is crude at 10²¹ per cm³. Phonon drag and polarons are left out, and whether the crystal can be so doped or so heated isn't calculated.", "The remaining notes are on the crystal's structure and ground state.", "The gap in r²SCAN is typically 20 to 30% too narrow, by our tests."], "caution": "Some of these results are doubtful; see the notes after them.", "values": {"net_doping_per_cm3": [1e+18, 1e+19, 1e+20, 1e+21], "seebeck_coefficient_microvolt_per_K": {"300 K": [-384, -195, -60, null], "600 K": [-474, -279, -110, null], "900 K": [-527, -331, -150, null]}, "seebeck_coefficient_with_scattering_by_density_of_states_microvolt_per_K": {"300 K": [-335, -153, -38, null], "600 K": [-425, -233, -76, null], "900 K": [-478, -282, -109, null]}, "seebeck_coefficient_by_axis_microvolt_per_K": {"a": {"300 K": [-384, -195, -60, null], "600 K": [-474, -279, -111, null], "900 K": [-528, -331, -151, null]}, "b": {"300 K": [-384, -195, -59, null], "600 K": [-474, -279, -110, null], "900 K": [-527, -331, -150, null]}, "c": {"300 K": [-384, -195, -60, null], "600 K": [-474, -279, -110, null], "900 K": [-527, -331, -150, null]}}, "conductivity_over_relaxation_time_1e18_per_ohm_m_s": {"300 K": [0.065, 0.65, 6.2, null], "600 K": [0.063, 0.63, 6.1, null], "900 K": [0.062, 0.62, 6.0, null]}, "conductivity_over_relaxation_time_by_axis_1e18_per_ohm_m_s": {"a": {"300 K": [0.064, 0.64, 6.1, null], "600 K": [0.063, 0.62, 6.0, null], "900 K": [0.061, 0.61, 5.9, null]}, "b": {"300 K": [0.064, 0.64, 6.1, null], "600 K": [0.062, 0.62, 6.0, null], "900 K": [0.061, 0.61, 5.9, null]}, "c": {"300 K": [0.067, 0.66, 6.3, null], "600 K": [0.065, 0.65, 6.3, null], "900 K": [0.064, 0.63, 6.2, null]}}, "fermi_level_above_the_conduction_band_bottom_eV": {"300 K": [-0.05, 0.02, 0.18, null], "600 K": [-0.15, -0.03, 0.16, null], "900 K": [-0.28, -0.1, 0.14, null]}, "conductivity_mass_in_electron_masses": {"300 K": [0.43, 0.44, 0.46, null], "600 K": [0.44, 0.45, 0.46, null], "900 K": [0.46, 0.46, 0.47, null]}, "seebeck_mass_in_electron_masses": {"300 K": [0.43, 0.43, 0.44, null], "600 K": [0.43, 0.43, 0.44, null], "900 K": [0.43, 0.43, 0.44, null]}, "highest_power_factor_over_relaxation_time_1e10_W_per_m_K2_s": {"300 K": 2.7, "600 K": 7.6, "900 K": 14}, "doping_at_that_power_factor_per_cm3": {"300 K": 3e+19, "600 K": 7e+19, "900 K": 1e+20}, "seebeck_coefficient_at_that_power_factor_microvolt_per_K": {"300 K": -130, "600 K": -132, "900 K": -135}, "gap_of_these_bands_eV": 3.84}, "structure": {"cell": {"a": 8.423, "b": 10.719, "c": 5.089}, "sites": [["Zn", "8e", 0.2029, 0.1623, 0], ["H", "4c", 0.3778, 0, 0.1736], ["H", "4c", 0.411, 0, 0.6481], ["Si", "4d", 0, 0.1465, 0.507], ["O", "2a", 0, 0, 0.5937], ["O", "2b", 0, 0.5, 0.0269], ["O", "4c", 0.3042, 0, 0.0276], ["O", "4d", 0, 0.165, 0.191], ["O", "8e", 0.1599, 0.2061, 0.6343]], "relaxed_in": "r²SCAN", "starting_structure": "a measured one from the Crystallography Open Database"}, "ground_state": {"method": "r²SCAN", "program": "dft", "energy_above_hull_meV_per_atom": 14, "magnetic_order": "none"}, "notes_on_the_results": {"notes": ["The bands have a gap of 3.84 eV, against a gap of 3.84 eV without spin–orbit coupling.", "Within 0.3 eV of their bottom, the conduction bands have minima at Γ (one valley).", "A null Seebeck coefficient at one doping is where the Fermi level would lie over 0.5 eV beyond the gap, which wasn't calculated."]}, "run_times": {"this_property": ["r²SCAN+SOC single point with band energies, 3 runs (20 atoms, 45 k-points): from 29 s (bands at 27 k-points) to 59 s (bands at 112 k-points) on 16 vCPUs (Intel Xeon), summing to 2.2 min.", "BoltzTraP2, band interpolation and Boltzmann transport (20 atoms, 26 bands, 137 irreducible k-points): 9 s on 4 vCPUs (AMD EPYC).", "BoltzTraP2, band interpolation and search for valleys (20 atoms, 26 bands, 137 irreducible k-points): 4 s on 4 vCPUs (AMD EPYC).", "Together these used 37 vCPU-minutes."]}}